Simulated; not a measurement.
{"formula": "MgCdTeSe", "space_group": "R3m", "property": "point defect", "of": {"defect": "Li on Mg's site"}, "method": {"name": "r²SCAN+rVV10 supercell at one k-point, searched from several starting structures in PBEsol, corrected for its size, and set against HSE06's band edges", "program": "VASP 6.6.1, with our DFT code for the band edges and the permittivity, and pydefect 0.10.1 for the correction", "known_error": "Twenty-four acceptors' levels were 0.26 eV from measured ones on average, and mostly too deep; formation energies were 0.5 eV off for Schottky and Frenkel pairs, nearly all in halides, and a like calculation of neutral oxygen vacancies was 0.8 eV off."}, "notes": ["Charges from +1 to −1 were calculated, in a supercell of 48 atoms whose images lie 11.7 Å apart. There, at one mean-value k-point, away from Γ, VASP relaxed ten defect structures with PBEsol, and then, with r²SCAN+rVV10, the best at each charge that the defect held. A relaxation stops, often at its first step in the second functional, once it is predicted to gain under 4 meV more in the first or 8 meV in the second, and that gain is counted. One that runs out of steps may have up to 50 meV left. The size correction (after Kumagai and Oba) uses a static permittivity of 8.5.", "Only the nearest neighbours are listed, so longer bonds may be left out.", "The remaining notes are on the crystal's structure and ground state.", "The gap in r²SCAN+rVV10 is typically 20 to 30% too narrow, by our tests.", "With spin–orbit coupling a gap in r²SCAN+rVV10 is usually too narrow, so it needn't be nearer the real one than the gap without."], "caution": "Some of these results are doubtful; see the notes after them.", "values": {"host_band_gap_eV": 1.83, "stable_charges": [0, -1], "transition_levels": [{"charges": "0/-1", "above_valence_band_eV": 0.11, "below_conduction_band_eV": 1.72, "kind": "shallow acceptor"}], "formation_energy_with_fermi_level_at_valence_band_top_eV": {"0": 0.55, "-1": 0.66}, "formation_energy_with_fermi_level_in_mid_gap_eV": -0.26, "growth_for_these_energies": {"favours_the_defect": "most", "chemical_potentials_from_elements_at_0_K_eV": {"Li": -1.92, "Mg": -2.53}, "in_equilibrium_with": ["the phases into which the crystal would decompose, in its place", "elemental Te", "solid CdTe from the Materials Project", "solid MgSe from the Materials Project", "solid CdSe from the Materials Project", "solid Li₂Se from the Materials Project"]}}, "structure": {"cell": {"a": 4.409, "c": 21.656}, "sites": [["Mg", "3a", 0, 0, 0], ["Cd", "3a", 0, 0, 0.4864], ["Te", "3a", 0, 0, 0.8709], ["Se", "3a", 0, 0, 0.364]], "relaxed_in": "r²SCAN+rVV10", "starting_structure": "a calculated one from the Alexandria database"}, "ground_state": {"method": "r²SCAN+rVV10", "program": "our DFT code", "energy_above_hull_meV_per_atom": 72, "magnetic_order": "none"}, "notes_on_the_results": {"notes": ["Aligned by the mean electrostatic potential, HSE06's valence-band top lies 0.24 eV below r²SCAN+rVV10's, and its conduction-band bottom 0.10 eV above r²SCAN+rVV10's, whose gap is 1.48 eV with the supercell's settings. These values leave out spin–orbit coupling, which narrows the ground state's gap by 0.26 eV. Unless it is said below, a deep level stays put while those edges move, so its depth changes by that edge's shift.", "The level (0/−1) is shallow: no deeper state of its hole was found by a search that began in PBEsol, and a hydrogen-like model with a calculated band mass of 0.59 free-electron masses binds it by roughly 0.11 eV.", "At a charge of −1, it has 3 Se at 2.63 Å and 1 Te at 2.79 Å, where Mg had 3 Se at 2.63 Å and 1 Te at 2.80 Å.", "These energies put the crystal 72 meV per atom above its competing phases of other formulas, so it is taken as level with them, which narrows the chemical potentials' range or fixes them.", "With the Fermi level at the valence-band top, the formation energy is 2.13 eV at a charge of +1. By these runs that charge is never stable, and in a larger cell the defect may not keep it.", "With the Fermi level less than 1.17 eV below the conduction-band bottom its energy is below zero, so it would form until it had pushed the Fermi level back. No growth is in equilibrium with so unstable a crystal. Its own atoms' chemical potentials are on average 0.07 eV higher than those that are used, and one element's may be many times that, which would shift the formation energies, but not the levels."]}, "run_times": {"this_property": ["Our DFT code, r²SCAN single point, 2 runs (4 atoms): 7 s (108 k-points) and 10 s (338 k-points) on 4 vCPUs (AMD EPYC).", "Our DFT code, r²SCAN single point with band energies, 2 runs (4 atoms, 108 k-points): 6 s (bands at 3 k-points) and 11 s (bands at 68 k-points) on 4 vCPUs (AMD EPYC).", "Our DFT code, HSE06 single point (4 atoms, 108 k-points): 18 s on 16 vCPUs (AMD EPYC).", "Our DFT code, r²SCAN single point with band energies (4 atoms, 196 k-points, bands at 4 k-points): 11 s on 4 vCPUs (Intel Xeon Platinum 8124M).", "Our DFT code, r²SCAN DFPT Γ-point phonons, permittivity and Born charges with their ground state (4 atoms, 108 k-points, 256-point k-mesh for the density and further k-points of its own for the field's response): 78 s on 4 vCPUs (Intel Xeon 6975P-C).", "pydefect, finite-size charge corrections, 9 runs: 2 to 3 s each on 4 vCPUs, summing to 19 s.", "Its runs, timed or not, include those on the perfect crystal, and any on an element, but not those behind its hull of competing phases."]}}